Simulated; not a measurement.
{"formula": "Fe2VSi", "space_group": "Fm-3m", "property": "magnetocrystalline anisotropy and orbital moments", "method": {"name": "r²SCAN with spin–orbit coupling, in the projected form, by second variation, summed by tetrahedra", "program": "dft", "known_error": "On 20 ferromagnetic metals in our tests, given their measured structures and orders, it had the measured easy direction for 16 and the anisotropy constant within a factor of two for 10, but another order can reverse its sign. r²SCAN has no unique form for spins that can tilt. On 60 random magnets with small cells, in the DFT code but with smearing, older PAW data and coarser k-meshes, the spin–orbit part in its multicollinear form, which we trust less, differed from the projected form's by a median of 21%, and had the other sign for 6. In the projected form, second variation came within 10% of self-consistent runs for 56 of the 58 of those that had both."}, "notes": ["The anisotropy is for 0 K, and includes the dipolar energy. We haven't tested the orbital moments against measurements.", "The remaining notes are on the crystal's structure and ground state.", "r²SCAN can give a metal moments that are too large, or that the real one lacks, and can choose the wrong order."], "caution": "The crystal's structure or ground state is in some doubt; see the notes after the results.", "values": {"anisotropy_constant_MJ_per_m3": -0.96, "anisotropy_energy_meV_per_magnetic_atom": -0.13, "easy_plane_at_right_angles_to": "c", "direction_is_clear_of_the_k_point_error": true, "orbital_moments_μB": {"spins along c": {"Fe": 0.024}, "spins along a": {"Fe": 0.022}}}, "structure": {"cell": {"a": 5.629}, "sites": [["Fe", "8c", 0.25, 0.25, 0.25], ["V", "4a", 0, 0, 0], ["Si", "4b", 0.5, 0.5, 0.5]], "relaxed_in": "r²SCAN", "starting_structure": "a calculated one from the Materials Project"}, "ground_state": {"method": "r²SCAN", "program": "dft", "energy_above_hull_meV_per_atom": 0, "magnetic_order": "antiferromagnetic"}, "notes_on_the_results": {"notes": ["In the calculated order, spins are opposed in 1/3 of the Fe–Fe pairs at 2.81 Å and in 2/3 at 3.98 Å. The real crystal's pattern can be another.", "Spin–orbit coupling is added to the collinear state by second variation. In r²SCAN the spin moments within atomic spheres are Fe ±1.46 μB.", "The spins lie in the plane at right angles to c. Along c they cost 0.134 meV per magnetic atom more, so K = −0.96 MJ/m³, to within about 0.03 from the k-points and how they are summed. The order has less symmetry than the crystal, and this is for the domain whose spins are reversed by the shortest step along [011] and kept by that along [110].", "In meV per magnetic atom, the energy along a less that along c is made of −0.103 from spin–orbit coupling in second variation with smearing, −0.001 from removing the smearing and −0.030 from the dipolar fields between the atoms (without a sample's shape). Half the change in each element's spin–orbit energy is Fe −0.099, V −0.005, Si +0.002. That splits what two elements cause together equally between them, and would add up to the first part if second order were exact.", "Orbital moments are means over a site's atoms, projected on orthogonalised (Löwdin) atomic orbitals, in second variation, and positive where parallel to the atom's spin.", "The dipolar part is summed over the spin density of the run without spin–orbit coupling. It leaves out each atom's field on itself, taking an atom to be all the points that lie nearest to it. With touching spheres as the atoms, it would be −0.029 meV per magnetic atom, in place of −0.030.", "In its projected form, r²SCAN sees the spin density only along the direction that is being tested, so a tilt of the spins away from that direction has no exchange field.", "The finest k-mesh has 4,536 points. The directions' energies are summed on it by tetrahedra, which have no smearing but converge more slowly with the k-mesh. The density, the spin and orbital moments and the elements' shares have a Gaussian smearing of 0.1 eV. The PAW data and the cutoff, of 561 eV, are the defaults of the DFT code.", "The remaining notes are on the crystal's structure and ground state.", "In its magnetic order, a distortion strains the crystal by up to 2.4%, which is averaged out in the structure that is given."]}, "run_times": {"this_property": ["r²SCAN single point (8 atoms, 567 k-points, spin-polarised): 23 s on 4 vCPUs (Intel Xeon).", "NumPy and SciPy, dipolar sum over the spin density: 3 s on 4 vCPUs (Intel Xeon).", "r²SCAN single point with force-theorem magnetic anisotropy, continued from the converged state (8 atoms, 567 k-points, 4,536-point k-mesh for the non-self-consistent bands, spin-polarised): 3.5 min on 4 vCPUs (Intel Xeon).", "Together these used 16 vCPU-minutes."]}}